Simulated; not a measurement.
{"formula": "Ag2PdGaF6", "space_group": "P-1", "property": "band gap and magnetic moments under pressure", "method": {"name": "r²SCAN, from cells of slightly less and more volume with the shape and atoms relaxed, at 0 K", "program": "dft", "known_error": "In our tests of r²SCAN on nine mostly stiff crystals without moments, the gap's dE/d ln V was on average 1.0 eV from the measured one and its dE/dP 7 meV per GPa, though a soft crystal's error per GPa can be many times that, and those tests say nothing of a magnet's slopes."}, "notes": ["The remaining notes are on the crystal's structure and ground state.", "r²SCAN can choose the wrong magnetic order, or give one to a crystal that really has none."], "caution": "Some of these results are doubtful; see the notes after them.", "structure": {"cell": {"a": 5.138, "b": 5.361, "c": 5.545, "alpha": 64.87, "beta": 74.03, "gamma": 88.67}, "sites": [["Ag", "2i", 0.1949, 0.8107, 0.4803], ["Pd", "1a", 0, 0, 0], ["Ga", "1e", 0.5, 0.5, 0], ["F", "2i", 0.2326, 0.3816, 0.8838], ["F", "2i", 0.2489, 0.4284, 0.3418], ["F", "2i", 0.4019, 0.8714, 0.8316]], "relaxed_in": "r²SCAN", "starting_structure": "a calculated one from the Alexandria database"}, "values": {"gap_slope_with_pressure_meV_per_GPa": 4.4, "gap_slope_with_log_volume_eV": -0.29, "least_direct_gap_slope_with_log_volume_eV": -0.66, "log_moment_slope_with_log_volume": 0.06, "hydrostatic_bulk_modulus_GPa": 66.1}, "ground_state": {"method": "r²SCAN", "program": "dft", "energy_above_hull_meV_per_atom": 59, "band_gap_eV": 1.11, "magnetic_order": "antiferromagnetic"}, "notes_on_the_results": {"notes": ["With 2% less and more volume (steps of 0.02 in ln V), and the shape and atoms relaxed, in the same magnetic order, the pressure changes by +1.41 and −1.24 GPa, which is a bulk modulus of 66.1 GPa. Each 1% of volume changes a by 0.09%, b by 0.28% and c by 0.63%, and the angles too.", "The r²SCAN gap changes by +7 meV when squeezed and by −5 meV when stretched, so dE/d ln V is −0.29 eV and dE/dP is 4.4 meV per GPa.", "The least direct gap changes by +14 meV when squeezed and by −12 meV when stretched, so its dE/d ln V is −0.66 eV and its dE/dP is 9.9 meV per GPa.", "The integral of the spin density's size, which is 0.12 μB per atom, changes by −0.13% when squeezed and by +0.10% when stretched, so d ln m/d ln V is 0.06.", "A slope of under 1 eV in the volume is within the method's error, so even its sign is unsure.", "The remaining notes are on the crystal's structure and ground state.", "Without a U, the gap in r²SCAN of a compound with moments on an open d shell can be several times too narrow."]}, "run_times": {"this_property": ["r²SCAN relaxation in a fixed cell, 11 runs (20 atoms, 160 k-points, spin-polarised): from 31 s (1 step) to 3.4 min (5 steps) on 16 vCPUs, summing to 12 min.", "r²SCAN single point with band energies, 3 runs (20 atoms, 160 k-points, bands at 65 k-points, spin-polarised): 32 to 46 s each on 16 vCPUs (AMD EPYC), summing to 1.9 min.", "Together these used 3.7 vCPU-hours."]}}